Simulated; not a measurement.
{"formula": "MgFe4(PO4)4", "space_group": "Pm", "property": "band gap", "method": {"name": "HSE06, without phonons or spin–orbit coupling", "program": "dft", "known_error": "In our tests on 44 magnetic insulators of 3d metals, HSE06 missed the measured gap, mostly an edge of absorption, by 0.7 eV on average, and was usually too wide."}, "notes": ["The least direct gap is taken within one spin.", "Coordinates of k are in the reciprocal axes of the conventional cell.", "The remaining notes are on the crystal's structure and ground state.", "r²SCAN+U can choose the wrong magnetic order, or give one to a crystal that really has none."], "structure": {"cell": {"a": 4.966, "b": 5.84, "c": 9.921, "beta": 91.69}, "sites": [["Mg", "1a", 0, 0, -0.0009], ["Fe", "1a", 0.0001, 0, 0.6492], ["Fe", "1a", 0.5907, 0, 0.1808], ["Fe", "1b", 0.1364, 0.5, 0.2164], ["Fe", "1b", 0.5219, 0.5, 0.6974], ["P", "1a", 0.1622, 0, 0.3467], ["P", "1a", 0.4713, 0, 0.8352], ["P", "1b", 0.6942, 0.5, 0.0231], ["P", "1b", 0.9515, 0.5, 0.5251], ["O", "1a", 0.2471, 0, 0.492], ["O", "1a", 0.3911, 0, 0.9867], ["O", "1a", 0.7796, 0, 0.8332], ["O", "1a", 0.8613, 0, 0.3213], ["O", "1b", 0.2529, 0.5, 0.5552], ["O", "1b", 0.4054, 0.5, 0.0671], ["O", "1b", 0.7275, 0.5, 0.8726], ["O", "1b", 0.9043, 0.5, 0.372], ["O", "2c", 0.295, 0.2049, 0.2675], ["O", "2c", 0.3405, 0.2088, 0.7655], ["O", "2c", 0.8051, 0.2981, 0.5959], ["O", "2c", 0.8554, 0.2909, 0.0879]], "relaxed_in": "r²SCAN+U (U = 2.5 eV on Fe)", "starting_structure": "a calculated one from the Materials Project"}, "values": {"band_gap_eV": 1.18, "gap_type": "between opposite spins", "valence_top_at": "zone-boundary point k = (0.5, 0.5, 0)", "conduction_bottom_at": "Γ", "least_direct_gap_eV": 2.57, "least_direct_gap_at": "zone-boundary point k = (0, 0.5, 0)", "sizes_of_the_largest_moments_within_atomic_spheres_μB": {"Fe": 4.03, "O": 0.11}}, "ground_state": {"method": "r²SCAN+U", "program": "dft", "energy_above_hull_meV_per_atom": 59, "band_gap_eV": 0.64, "magnetic_order": "ferrimagnetic"}, "notes_on_the_results": {"notes": ["The valence top is in the majority spin, and the conduction bottom in the other."]}, "run_times": {"this_property": ["HSE06 single point with band energies (25 atoms, 30 k-points, bands at 6 k-points, spin-polarised): 2.0 min on 16 vCPUs (Intel Xeon)."]}}